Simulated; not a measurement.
{"formula": "PbSe", "space_group": "Cmcm", "property": "thermal expansion", "method": {"name": "harmonic phonons by finite displacements in r²SCAN+rVV10", "program": "Our DFT code for the forces and phonopy 4.13 for the interpolation, with our own scripts for the force constants and sums", "known_error": "In our tests of r²SCAN, 11 of 136 crystals with a measured structure had an imaginary mode, and in 7 crystals whose lowest mode was at 20i to 73i cm⁻¹, VASP's lay within 9 cm⁻¹ of it."}, "notes": ["Wavevectors q are in the reciprocal axes of the conventional cell. After ≡ comes the shortest equivalent one.", "The vibrations are calculated without spin–orbit coupling, which can shift them with such heavy atoms.", "The remaining notes are on the crystal's structure and ground state.", "A real form can lie above another if it is made at high pressure or temperature. DFT can also misrank two forms, as r²SCAN puts rutile above anatase, and hcp Co above bcc.", "Without spin–orbit coupling, the gap in r²SCAN+rVV10 of a compound of Pb, Bi or Po can be far wider than the real one, as it is in PbTe and Bi₂Te₃.", "With spin–orbit coupling a gap in r²SCAN+rVV10 is usually too narrow, so it needn't be nearer the real one than the gap without."], "structure": {"cell": {"a": 4.276, "b": 11.998, "c": 4.431}, "sites": [["Pb", "4c", 0, 0.1284, 0.25], ["Se", "4c", 0, 0.3624, 0.25]], "relaxed_in": "r²SCAN+rVV10", "starting_structure": "a calculated one from the Materials Project"}, "values": {"mean_linear_expansion_at_300_K_1e-6_per_K": null}, "ground_state": {"method": "r²SCAN+rVV10", "program": "our DFT code", "energy_above_hull_meV_per_atom": 35, "magnetic_order": "none"}, "notes_on_the_results": {"notes": ["No expansion was calculated, since the quasi-harmonic approximation needs every phonon to be real.", "There are imaginary modes at 2 of the 12 wavevectors that were calculated. The lowest calculated mode is 11i cm⁻¹ at the zone-boundary point q = (1, 0, 0) ≡ (0, 1, 0). It has 93% of its kinetic energy on Pb, and moves the atoms mostly along a. Pb moves furthest. So the crystal would probably distort at 0 K, unless zero-point motion prevents it. Heat can make such a structure stable, which harmonic phonons can't show.", "The remaining notes are on the crystal's structure and ground state.", "The crystal lies 35 meV per atom above another structure of this formula, a measured one (COD 9011360) in space group Fm-3m."]}, "run_times": {"this_property": ["Our DFT code, r²SCAN+rVV10 single point, 7 runs (4 atoms, 288 k-points): 10 to 17 s each on 4 vCPUs (AMD EPYC), summing to 1.8 min.", "Our DFT code, r²SCAN+rVV10 single point, 36 runs: from 8 s (8 atoms, 144 k-points) to 27 s (16 atoms, 72 k-points) on 16 vCPUs, summing to 11 min.", "Our DFT code, r²SCAN DFPT permittivity and Born charges with their ground state (4 atoms, 200 k-points, 1,890-point k-mesh for the density and further k-points of its own for the field's response): 3.9 min on 4 vCPUs (AMD EPYC).", "phonopy, phonon spectrum and thermal properties from given force constants (4 atoms): 1 s on 4 vCPUs (AMD EPYC).", "phonopy, phonon density of states from given force constants (4 atoms): 2 s on 4 vCPUs (AMD EPYC).", "Together these used 3.4 vCPU-hours."]}}